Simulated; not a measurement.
{"title": "HF breaking the Si–N back bond of (*NH)₂(*O)SiF, on amorphous Si₂N₂O with 1.7 NH₂, 3.4 OH and 3.4 NH per nm², at site 1", "sort": "cleavage of a back bond", "process": "chemical etching, by neutral molecules or atoms in a vacuum, with no ions, light or solvent", "equation": "(*NH)₂(*O)SiF + HF(g) → (*NH)(*O)SiF₂ + *NH₂", "notation": "A star marks an atom that is bound to the rest of the solid, a dot a dangling bond, and (g) one molecule or atom in the gas.", "surface": "amorphous Si₂N₂O with 1.7 NH₂, 3.4 OH and 3.4 NH per nm². On the reacting Si atom, F took the place of OH. The values are those of this slab's site 1 alone, and a glass's other sites can differ widely, even with the same formula.", "molecules": ["HF, hydrogen fluoride"], "series": [{"series": "A molecule breaks one of a surface atom's bonds (the proton's relay: none; the surface: amorphous Si₂N₂O with 1.7 NH₂, 3.4 OH and 3.4 NH per nm²; the site: 1; the bond: to *NH (a back bond); the atom's end groups: F; the atom's bonds to the solid: 3)", "what_changes": "the etchant", "here": "HF"}, {"series": "A molecule breaks one of a surface atom's bonds (the etchant: HF; the surface: amorphous Si₂N₂O with 1.7 NH₂, 3.4 OH and 3.4 NH per nm²; the site: 1; the bond: to *NH (a back bond); the atom's end groups: F; the atom's bonds to the solid: 3)", "what_changes": "the proton's relay", "here": "none"}, {"series": "A molecule breaks one of a surface atom's bonds (the etchant: HF; the proton's relay: none; the surface: amorphous Si₂N₂O with 1.7 NH₂, 3.4 OH and 3.4 NH per nm²; the site: 1; the atom's end groups: F; the atom's bonds to the solid: 3; the kind of bond: one to the solid)", "what_changes": "the bond", "here": "to *NH (a back bond)"}, {"series": "A molecule breaks one of a surface atom's bonds (the etchant: HF; the proton's relay: none; the surface: amorphous Si₂N₂O with 1.7 NH₂, 3.4 OH and 3.4 NH per nm²; the site: 1; the bond: to *NH (a back bond); the atom's bonds to the solid: 3)", "what_changes": "the atom's end groups", "here": "F"}, {"series": "A molecule breaks one of a surface atom's bonds (the etchant: HF; the proton's relay: none; the atom's end groups: F; the atom's bonds to the solid: 3; the kind of bond: one to the solid)", "what_changes": "the surface and its site, and where an atom has unlike bonds the one that breaks", "here": "amorphous Si₂N₂O with 1.7 NH₂, 3.4 OH and 3.4 NH per nm²; site 1; (*NH)₂(*O)SiF; bond to *NH (a back bond)"}, {"series": "A molecule breaks one of a surface atom's bonds (the etchant: HF; the proton's relay: none; the surface: amorphous Si₂N₂O with 1.7 NH₂, 3.4 OH and 3.4 NH per nm²; the site: 1; the atom's end groups at first: F; the kind of bond: one to the solid; the earlier steps' gas: HF)", "what_changes": "the number of earlier steps on that atom, and where an atom has unlike bonds the one that breaks", "here": "0, (*NH)₂(*O)SiF, bond to *NH (a back bond)"}], "method": {"slab": "The slab was cut from a glass that learned NEP potentials quenched from the melt, and that r²SCAN+rVV10 relaxed to zero stress. Its lower part is held, and the cut bonds there are capped with H. The learned PET-MAD-S 1.6 annealed both the glass and the slab's top, and r²SCAN+rVV10 then chose among several forms. For this record DFT relaxed all but the 43 held atoms of the slab's 114 (Si₃₅N₃₈H₂₃O₁₇F), in a periodic cell of 10.92 by 10.79 Å at 90° (1.18 nm²) that is 25 Å high. The cell's sides and the held atoms' places were set beforehand, with our DFT code, another plane-wave PAW code.", "dft": "Plane-wave PAW DFT in VASP 6.6.1, with a cutoff of 500 eV, the Γ point alone, Gaussian smearing of 0.01 eV and a dipole correction. Each gas is one molecule in a box, at the same cutoff. The PAW datasets are VASP's F_GW_new, H_GW, N_GW_new, O_GW_new and Si, whose projectors are applied in real space on slabs. Structures were converged on r²SCAN+rVV10's own forces, to 0.03 eV/Å unless a doubt says otherwise, by our optimiser, in which a learned potential only chooses the next point. Each energy is then a single point from a fresh start, with its total moment held at a whole number. Where a closed shell on a slab had orbitals that polarise easily, or a narrow gap, a start with opposed moments was tried too, and a triplet if that won, if the gap was narrow or, in r²SCAN+rVV10, if one atom had filled and empty levels close together. A molecule with a small gap was tried at other total moments. Other methods began from r²SCAN+rVV10's moments, and on a slab kept an open shell's total. The lowest state is given, and that search can miss a lower one. The values in HSE06-D3(BJ), rev-vdW-DF2 and RPBE are such single points on r²SCAN+rVV10's structures, and not those methods' own minima or saddles. RPBE has no dispersion term, so can put a state that dispersion binds, as it does a large adsorbed molecule, far too high. Short launches in RPBE start each run, seed its spins, and print the charges of r²SCAN+rVV10's orbitals, which they then hold still. Their energies and forces, of which VASP can warn, aren't used. HSE06's exact exchange is on VASP's coarser grid (PRECFOCK = Fast), which by an estimate puts about 1% of such cases off by 0.02 to 0.05 eV, or over 10% of a small value.", "search": "Paths were searched with the potential PET-MAD (PET-MAD-S 1.6, learned from r²SCAN without spin), with D3(BJ) added. From 2 choices of reacting atoms it relaxed 155 poses with the bonds half made, tried to climb from 5 of them to saddles, and drove the bonds from 16 other starts, and found 21 paths, repeats included. 2 of the lowest paths were then tried in DFT. The record gives one that runs downhill from the gas if there is one, and otherwise the lowest, preferring those without side reactions. Each saddle has a negative curvature in DFT, and was followed down on both sides. A lower path, or another reaction altogether, may exist. Any barrier between the gas and the path's start wasn't searched for in DFT. Beside those counts, a second search from 24 new starts, with another learned potential, offered DFT one further path. The path that is given came from it. The lowest product was also sought by a second search, from new starts. Adsorbed forms were then sought again, by 114 relaxations on PET-MAD, this time also keeping those in which a proton passes to a base. Some began on the nearby NH₂ groups, which was only tried for hydrogen halides. DFT relaxed 1 of the new forms, which gave the adsorbed complex.", "zero_point_terms": "They are harmonic, from the vibrations of 10 atoms at and around the reacting bonds, with all the others held. DFT's are from central differences of 0.03 Å, which soften the turning of an X–H, so that a free H₂'s or HF's reads up to about 200i cm⁻¹. "}, "known_errors": ["Where 17 saddles from the same search were set against experiments, mostly for small molecules on silicon and metals, r²SCAN+rVV10's energy from the gas was off by 0.38 eV on average (70% of their mean size), and too low in 16. Against seven measured activation energies of eliminations from silanes, halodisilanes and germanes in the gas, r²SCAN+rVV10 with zero-point terms was off by 0.18 eV on average (8%), and missed our mark on the changes between like reactions (0.28 eV off, or about 100% of their mean size). On those molecules ωB97M-V (7%) and CCSD(T) (5%) met our marks. The highest step of one atom's removal didn't predict the measured activation energies of eight whole etches of Si and SiO₂, and missed our mark. Three of those, all by halogens or their atoms, had a stage for which no path to a stable product was found, and the other five were off by 0.8 eV on average (about 80%). These checks, and any counts of repeated searches, are from calculations in our DFT code, another code. The quickest 26 of 28 steps that were searched afresh in both codes had the same sort of outcome, though in one a search found only a part of the path. Their r²SCAN+rVV10 barriers and other energies differed by a mean 0.018 eV (under 2%), and by at most 0.05 eV but for two reaction energies (0.13 and 0.28 eV), whose searches probably found different products. The other 2 weren't compared.", "In a random 44 steps with a whole barrier, a harder search from another seed moved that by a mean 0.04 eV (3%), and lowered no highest saddle by over 0.05 eV, but in two it found only a barrier 0.3 or 0.5 eV (5 or 48%) higher. Of eight with a partial or stray path, it lowered one by 1.05 eV (75% of those barriers' mean). Of 11 with no barrier, it gave a saddle in one. ", "Energies are electronic ones, extrapolated to no smearing, with no zero-point, thermal or entropy terms and no spin–orbit coupling. They hold for this slab and coverage, and the slab's size wasn't varied for this case.", "A lower adsorbed form may still lie nearby. "], "doubts": ["This is one patch of 1.2 nm² of one glass, whose sites differ from each other and from other patches'. Its top has tetrahedra that share an edge, which may be unusually reactive.", "Some of these results are doubtful; see the notes after them."], "reacting_bonds": {"mechanism_searched": "The reacting Si atom gains F, and the N atom from which it parts gains H.", "site_and_mechanism": "directly", "bonds_to_form": ["Si82–F115", "N81–H116"], "bonds_to_break": ["F115–H116", "Si82–N81"]}, "outcome": "One saddle was found on the path.", "values": [{"quantity": "barrier", "definition": "The energy of the saddle less that of the adsorbed complex. The path itself starts 0.45 eV above the latter, and no barrier between those two was calculated.", "eV": {"r²SCAN+rVV10": 1.27, "HSE06-D3(BJ)": 1.31, "rev-vdW-DF2": 1.2, "RPBE": 1.24}, "agreement": "The slab's 3 methods with dispersion span 0.11 eV, or 9% of r²SCAN+rVV10's value.", "zero_point_term_to_add_eV": {"r²SCAN+rVV10": 0.02}}, {"quantity": "saddle's energy from the gas", "definition": "The energy of the saddle less that of the reactants apart. It's negative where the saddle lies below the gas's level.", "eV": {"r²SCAN+rVV10": 0.28, "HSE06-D3(BJ)": 0.41, "rev-vdW-DF2": 0.27, "RPBE": 0.67}, "agreement": "The slab's 3 methods with dispersion agree on the sign, and span 0.14 eV, or 50% of r²SCAN+rVV10's value. RPBE, without dispersion, has the same sign as r²SCAN+rVV10.", "zero_point_term_to_add_eV": {"r²SCAN+rVV10": 0.06}}, {"quantity": "reverse barrier", "definition": "The energy of the saddle less that of the path's end.", "eV": {"r²SCAN+rVV10": 1.6, "HSE06-D3(BJ)": 1.53, "rev-vdW-DF2": 1.38, "RPBE": 1.36}, "agreement": "The slab's 3 methods with dispersion span 0.22 eV, or 14% of r²SCAN+rVV10's value.", "zero_point_term_to_add_eV": {"r²SCAN+rVV10": -0.05}}, {"quantity": "adsorption energy", "definition": "The energy of the adsorbed complex less that of the reactants apart. It's negative where the gas binds, before it reacts. Only places near the reacting sites were searched.", "eV": {"r²SCAN+rVV10": -0.99, "HSE06-D3(BJ)": -0.91, "rev-vdW-DF2": -0.93, "RPBE": -0.57}, "agreement": "The slab's 3 methods with dispersion agree on the sign, and span 0.08 eV, or 8% of r²SCAN+rVV10's value. RPBE, without dispersion, has the same sign as r²SCAN+rVV10.", "zero_point_term_to_add_eV": {"r²SCAN+rVV10": 0.05}}, {"quantity": "reaction energy", "definition": "The energy of the path's end less that of the reactants apart. It's negative where the step releases energy. The product is the minimum in which this path ends, and may not be the lowest.", "eV": {"r²SCAN+rVV10": -1.32, "HSE06-D3(BJ)": -1.12, "rev-vdW-DF2": -1.11, "RPBE": -0.69}, "agreement": "The slab's 3 methods with dispersion agree on the sign, and span 0.21 eV, or 16% of r²SCAN+rVV10's value. RPBE, without dispersion, has the same sign as r²SCAN+rVV10.", "zero_point_term_to_add_eV": {"r²SCAN+rVV10": 0.11}}], "rate_constants": {"about": "log₁₀ of rates in s⁻¹ over one saddle at one site, by harmonic transition-state theory. Each takes its method's energies, and r²SCAN+rVV10's quantum vibrations of the atoms that the zero-point terms cover, with those under 50 cm⁻¹ raised to that. The spread is that of the methods with dispersion. It isn't the whole error, since tunnelling, other paths, anharmonic motion and the other atoms' entropy are left out. None is given where a barrier is too low for the theory, or from a molecule that the method binds by under 3kT. They haven't been checked against measurements, and aren't rates of growth or etching.", "tables": [{"of": "From the gas over the saddle. It's for a free site and an ideal gas at 1 Torr, and holds while adsorbed molecules mostly desorb again. None is given where they would mostly fill the site.", "rates": [{"celsius": 250, "log10_per_second": {"r²SCAN+rVV10": -0.8, "HSE06-D3(BJ)": -2.0, "rev-vdW-DF2": -0.7, "RPBE": -4.5}, "spread_in_decades": 1.3}, {"celsius": 600, "log10_per_second": {"r²SCAN+rVV10": 0.4, "HSE06-D3(BJ)": -0.3, "rev-vdW-DF2": 0.5, "RPBE": -1.8}, "spread_in_decades": 0.8}]}, {"of": "From the adsorbed complex over the saddle. The molecule can desorb instead, so this doesn't rank gases by how readily they react.", "rates": [{"celsius": 25, "log10_per_second": {"r²SCAN+rVV10": -9.2, "HSE06-D3(BJ)": -9.9, "rev-vdW-DF2": -8.1, "RPBE": -8.7}, "spread_in_decades": 1.8}, {"celsius": 250, "log10_per_second": {"r²SCAN+rVV10": 0.2, "HSE06-D3(BJ)": -0.3, "rev-vdW-DF2": 0.8, "RPBE": 0.5}, "spread_in_decades": 1.1}, {"celsius": 600, "log10_per_second": {"r²SCAN+rVV10": 5.1, "HSE06-D3(BJ)": 4.9, "rev-vdW-DF2": 5.5, "RPBE": 5.3}, "spread_in_decades": 0.6}]}, {"of": "Backwards from the path's end over the saddle.", "rates": [{"celsius": 25, "log10_per_second": {"r²SCAN+rVV10": -14.0, "HSE06-D3(BJ)": -12.8, "rev-vdW-DF2": -10.3, "RPBE": -9.9}, "spread_in_decades": 3.7}, {"celsius": 250, "log10_per_second": {"r²SCAN+rVV10": -2.9, "HSE06-D3(BJ)": -2.1, "rev-vdW-DF2": -0.7, "RPBE": -0.5}, "spread_in_decades": 2.2}, {"celsius": 600, "log10_per_second": {"r²SCAN+rVV10": 3.0, "HSE06-D3(BJ)": 3.5, "rev-vdW-DF2": 4.3, "RPBE": 4.4}, "spread_in_decades": 1.3}]}]}, "notes": ["A separate search over sites and conformers found no product of this equation alone that lies more than 0.05 eV below this path's."], "states": {"about": "All of these are r²SCAN+rVV10's, unless a key names another method. An atom's number is its place in the cell, and a bonded neighbour is any atom within about 1.3 times the sum of the covalent radii, which at a saddle can be a mere contact. Energies count from the surface before the step, with any arriving gas far away. An imaginary wavenumber is from DFT's curvature along a direction that the optimiser's model gave, so its size is roughly a lower limit. Stiff vibrations are the harmonic ones above 1300 cm⁻¹, of the atoms around the reacting bonds alone. A slab's gap and edges are those of the whole thin slab at its k-points, surface states and underside included, so they aren't the material's own. Where a molecule has no bound empty level, its LUMO is a state of its box. The dipole is the whole cell's, and is positive where its positive end is on top. Bader's charges are from VASP's smooth valence density, in basins that critic2 found, and in tests lay up to 0.23 e from those of our DFT code (about 6% of Si's, and 10% of H's). ", "in_order": [{"state": "the surface before the step", "is": "a minimum", "lengths_Å": {"Si82–N81": 1.71}, "stiff_vibrations_per_cm": [3520, 3564], "bonded_neighbours_Å": {"N81": "H101 1.01, Si82 1.71, Si63 1.72", "Si82": "F114 1.59, O69 1.64, N85 1.69, N81 1.71"}, "bader_charges_e": {"N81": -2.03, "Si82": 3.19}, "gap_eV": {"r²SCAN+rVV10": 4.44, "HSE06-D3(BJ)": 5.19}, "band_edges_from_the_vacuum_eV": {"r²SCAN+rVV10": {"highest_filled": -5.53, "lowest_empty": -1.09}, "HSE06-D3(BJ)": {"highest_filled": -6.2, "lowest_empty": -1.01}}, "dipole_e_Å": -0.07, "angles_deg": {"Si82–N81–Si63": 119}}, {"state": "the arriving gas", "is": "a molecule of HF", "lengths_Å": {"F115–H116": 0.92}, "stiff_vibrations_per_cm": [4055], "bonded_neighbours_Å": {"F115": "H116 0.92", "H116": "F115 0.92"}, "bader_charges_e": {"F115": -0.77, "H116": 0.77}, "homo_lumo_gap_eV": {"r²SCAN+rVV10": 9.72, "HSE06-D3(BJ)": 10.73}}, {"state": "the adsorbed complex", "is": "a minimum off the path, the lowest that was found with the gas whole, which may lie at another site", "energy_eV": -0.99, "lengths_Å": {"F115–H116": 1.07, "H116–N111": 1.38, "F115–H110": 1.63}, "stiff_vibrations_per_cm": [1677, 3513, 3582], "bonded_neighbours_Å": {"H110": "O109 0.98", "N111": "H113 1.02, H112 1.02, Si84 1.76", "F115": "H116 1.07", "H116": "F115 1.07"}, "bader_charges_e": {"H110": 0.71, "N111": -1.57, "F115": -0.8, "H116": 0.68, "sum over the atoms from the gas": -0.12}, "gap_eV": {"r²SCAN+rVV10": 4.47, "HSE06-D3(BJ)": 5.27}, "dipole_e_Å": -0.22}, {"state": "the path's start", "is": "a minimum", "energy_eV": -0.54, "lengths_Å": {"Si82–F115": 3.19, "N81–H116": 1.63, "F115–H116": 0.98, "Si82–N81": 1.74}}, {"state": "the saddle", "is": "a saddle", "energy_eV": 0.28, "lengths_Å": {"Si82–F115": 2.2, "N81–H116": 1.12, "F115–H116": 1.37, "Si82–N81": 1.82}, "angles_deg": {"H116–F115–Si82": 67, "N81–Si82–F115": 69, "F115–H116–N81": 136, "Si82–N81–H116": 86}, "imaginary_wavenumber_per_cm": 383, "stiff_vibrations_per_cm": [1521, 2213, 3300, 3452], "bonded_neighbours_Å": {"N81": "H101 1.03, H116 1.12, Si63 1.78, Si82 1.82", "Si82": "F114 1.58, F115 2.20, O69 1.68, N85 1.69, N81 1.82", "F115": "Si82 2.20", "H116": "N81 1.12"}, "bader_charges_e": {"N81": -1.94, "Si82": 3.18, "F115": -0.81, "H116": 0.59, "sum over the atoms from the gas": -0.21}, "gap_eV": {"r²SCAN+rVV10": 4.46, "HSE06-D3(BJ)": 5.26}, "dipole_e_Å": -0.5}, {"state": "the path's end", "is": "a minimum", "energy_eV": -1.32, "lengths_Å": {"Si82–F115": 1.58, "N81–H116": 1.01, "F115–H116": 2.58, "Si82–N81": 3.13}, "stiff_vibrations_per_cm": [1536, 3516, 3567, 3699], "bonded_neighbours_Å": {"N81": "H101 1.00, H116 1.01, Si63 1.70", "Si82": "F115 1.58, F114 1.60, O69 1.61, N85 1.68", "F115": "Si82 1.58", "H116": "N81 1.01"}, "bader_charges_e": {"N81": -1.69, "Si82": 3.23, "F115": -0.85, "H116": 0.44, "sum over the atoms from the gas": -0.41}, "gap_eV": {"r²SCAN+rVV10": 4.44, "HSE06-D3(BJ)": 5.18}, "dipole_e_Å": -0.04}]}, "structures": {"about": "Positions in Å of the reacting groups and the atoms that hold them, with the vacuum along +z. The minima and saddles are r²SCAN+rVV10's. The slab is periodic in its plane, so two bonded atoms may be printed a cell apart.", "the path's start": "Si63 -0.19 5.09 13.70; O69 3.20 4.81 14.10; N81 0.60 4.57 15.17; Si82 2.26 5.04 15.42; N85 2.34 6.69 15.78; H101 0.43 3.59 15.38; F114 2.78 4.20 16.65; F115 -0.18 5.75 17.36; H116 0.04 5.30 16.52", "the saddle": "Si63 -0.19 5.09 13.64; O69 3.10 4.78 14.20; N81 0.57 4.50 15.14; Si82 2.24 5.03 15.61; N85 2.38 6.71 15.79; H101 0.44 3.48 15.20; F114 2.96 4.08 16.65; F115 0.84 5.30 17.29; H116 0.23 4.90 16.13", "the path's end": "Si63 -0.27 5.04 13.71; O69 3.39 4.87 14.15; N81 0.28 4.52 15.24; Si82 3.29 5.26 15.71; N85 2.38 6.67 15.85; H101 0.13 3.62 15.65; F114 4.74 5.49 16.32; F115 2.73 4.13 16.67; H116 0.53 5.24 15.90"}, "notes_on_the_results": {"doubts": ["The path's start lies 0.45 eV above the adsorbed complex. No path up to it was converged, so a higher saddle may lie there."]}, "run_times": ["r²SCAN+rVV10 relaxation in VASP, with the learned potential PET-MAD choosing the steps (114 atoms): 455 s on 16 vCPUs (AMD EPYC).", "r²SCAN+rVV10 single point in VASP, after a rough start in RPBE, 14 runs (114 to 116 atoms): 174 to 278 s each on 32 vCPUs (AMD EPYC, Intel Xeon).", "search for the lowest product with the learned potential PET-MAD and D3(BJ) (116 atoms): 592 s on 16 vCPUs (AMD EPYC).", "search for the step's paths with the learned potential PET-MAD and D3(BJ) (116 atoms): 2,854 s on 16 vCPUs (AMD EPYC).", "starts for a second search with the learned potential PET-MAD and D3(BJ) (116 atoms): 438 s on 8 vCPUs (AMD EPYC).", "searches for saddles and their ends with a learned potential, and not DFT (116 atoms): 52 s on one shared H100.", "single points on a second search's paths with the learned potential PET-MAD and D3(BJ) (116 atoms): 101 s on 4 vCPUs (AMD EPYC).", "r²SCAN+rVV10 relaxation in VASP, with the learned potential PET-MAD choosing the steps, 11 runs (114 to 116 atoms): 189 to 686 s each on 32 vCPUs (AMD EPYC, Intel Xeon).", "r²SCAN+rVV10 relaxation of a molecule in VASP, with the learned potential PET-MAD choosing the steps (2 atoms): 112 s on 8 vCPUs (AMD EPYC).", "r²SCAN+rVV10 single point of a molecule in VASP, after a rough start in RPBE (2 atoms): 94 s on 8 vCPUs (AMD EPYC).", "r²SCAN+rVV10 search for saddles and their ends in VASP, with the learned potential PET-MAD choosing the steps (116 atoms): 18,628 s on 32 vCPUs (AMD EPYC).", "first guesses at the step's saddles with the learned potential PET-MAD and D3(BJ) (116 atoms): 372 s on 16 vCPUs (AMD EPYC).", "relaxations with a learned potential, and not DFT (116 atoms): 42 s on one shared H100.", "checks of the proposed structures with the learned potential PET-MAD and D3(BJ) (116 atoms): 39 s on 8 vCPUs (AMD EPYC).", "rev-vdW-DF2 single point of a molecule in VASP, after a rough start in RPBE (2 atoms): 34 s on 8 vCPUs (AMD EPYC).", "RPBE single point of a molecule in VASP, after a rough start in RPBE (2 atoms): 20 s on 8 vCPUs (AMD EPYC).", "HSE06-D3(BJ) single point of a molecule in VASP, after a rough start in RPBE (2 atoms): 30 s on 8 vCPUs (AMD EPYC).", "rev-vdW-DF2 single point in VASP, after a rough start in RPBE, 5 runs (114 to 116 atoms): 155 to 208 s each on 16 vCPUs (AMD EPYC, Intel Xeon).", "RPBE single point in VASP, after a rough start in RPBE, 5 runs (114 to 116 atoms): 96 to 144 s each on 16 vCPUs (AMD EPYC, Intel Xeon).", "HSE06-D3(BJ) single point in VASP, after a rough start in RPBE, 5 runs (114 to 116 atoms): 256 to 445 s each on 32 vCPUs (AMD EPYC, Intel Xeon).", "r²SCAN+rVV10 force constants by finite differences in VASP, 5 runs (114 to 116 atoms): 2,555 to 3,727 s each on 32 vCPUs (AMD EPYC, Intel Xeon).", "r²SCAN+rVV10 force constants by finite differences in VASP (2 atoms): 263 s on 8 vCPUs (AMD EPYC).", "search for adsorbed complexes with the learned potential PET-MAD and D3(BJ) (116 atoms): 858 s on 16 vCPUs (AMD EPYC)."]}